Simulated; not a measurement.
{"formula": "Li2CuUS4", "space_group": "P2/m", "property": "relaxed structure and formation energy", "method": {"name": "r²SCAN", "program": "dft", "known_error": "On compounds of Pa to Cm in our tests, with or without rVV10, it missed over 50 measured formation enthalpies by 0.07 to 0.08 eV per atom and 147 volumes by 2.2% on average. Its competing phases and elements may have used any of our builds. Put on one zero, their energies agreed within 0.13 meV per atom in nine of ten, but about one magnetic run in fifty ended in another state."}, "notes": ["A learned potential took the relaxation's first steps, and DFT finished it. No distortion of lower symmetry was looked for, except any that an order of spins or orbitals brings, so the crystal may be unstable against one.", "The values with spin–orbit coupling rest on a further run, with no atom moved and the spins started along c. All the others leave it out. With Pa to Cm we haven't tested the coupling's effect on the formation energy against measurement, and it can differ much between functionals and between programs.", "The hull is built from a list of measured and predicted phases of these elements, in the same method. Most of those were relaxed by a learned potential and then loosely by DFT, which in a few left the potential's cell as it was.", "In our tests the cohesive energies of 22 transition metals missed by 0.4 eV per atom on average, and a compound carries its elements' errors in proportion.", "In our tests the cohesive energies of Th to Cm missed by up to 1 eV per atom.", "The states at the Fermi level are averaged over about 0.1 eV.", "A label such as Li1 counts that element's sites, in the structure's order.", "The formation energy is relative to bcc Li, fcc Cu, α-U and orthorhombic S₈.", "Our list of phases has no other structure of this formula, so none was compared.", "A partly filled 5f shell has several states in r²SCAN, and a calculation can end in one that is up to 0.1 eV per atom above the lowest, with another gap and another ranking of the magnetic orders.", "The moments on uranium are the spins alone, without the orbital moment, which opposes the spin and is usually as large or larger. The real moments on uranium, and their order, may be quite different, or they may vanish.", "Uranium has no stable isotope, so this crystal is radioactive.", "r²SCAN puts the filled 5f levels of uranium too high and the empty ones too low, which can close a gap, and then makes its magnetic order unreliable.", "r²SCAN can give a metal moments that are too large, or that the real one lacks, and can choose the wrong order."], "caution": "Some of these results are doubtful; see the notes after them.", "values": {"formation_energy_eV_per_atom": -1.284, "energy_above_hull_meV_per_atom": 73, "cohesive_energy_eV_per_atom": 4.33, "band_gap_eV": 0.0, "states_at_fermi_level_per_eV_per_atom": 0.33, "unenhanced_sommerfeld_coefficient_mJ_per_K2_per_mol_of_atoms": 0.77, "density_g_per_cm3": 4.99, "volume_Å3_per_atom": 18.47, "magnetic_order": "ferromagnetic", "kind_of_order_is_decided_in_this_method": false, "net_moment_μB_per_formula_unit": 1.0, "formation_energy_with_spin_orbit_eV_per_atom": -1.294, "band_gap_with_spin_orbit_eV": 0.0, "states_at_fermi_level_with_spin_orbit_per_eV_per_atom": 0.33, "dimensions_of_bonding": 3, "is_polar": false, "nearest_neighbours_Å": {"Cu–S": 2.36, "Li–S": 2.49, "U–S": 2.53}, "neighbours": {"Li1": "6 S (2 at 2.49 and 4 at 2.74 Å) [LiS₆ octahedron, uneven bonds, angles 85 to 95°]", "Li2": "6 S (2 at 2.66 and 4 at 2.69 Å) [LiS₆ octahedron, angles 86 to 94°]", "Cu": "6 S (2 at 2.36 and 4 at 2.75 Å, the nearest two 180° apart) [CuS₆ octahedron, uneven bonds]", "U": "6 S (2 at 2.53 and 4 at 2.70 Å) [US₆ octahedron, angles 87 to 93°]", "S1": "3 Li (1 at 2.49 and 2 at 2.69 Å), 1 U at 2.53 Å and 2 Cu at 2.75 Å", "S2": "1 Cu at 2.36 Å, 3 Li (1 at 2.66 and 2 at 2.74 Å) and 2 U at 2.70 Å"}, "shortest_distances_of_other_pairs_Å": {"Li–Li": 3.61, "Cu–U": 3.61, "Li–Cu": 3.76, "Li–U": 3.76, "Cu–Cu": 3.92, "U–U": 3.92}, "lowest_mixture_of_other_formulas": [{"formula": "Li3US4", "space_group": "P2/c", "share_of_atoms": 0.667, "formation_energy_eV_per_atom": -1.596, "structure_is_by_analogy": true}, {"formula": "Cu2U3S7", "space_group": "P6_3", "share_of_atoms": 0.167, "formation_energy_eV_per_atom": -1.486, "structure_is_from": "the Materials Project"}, {"formula": "Cu3S2", "space_group": "P-42_1m", "share_of_atoms": 0.139, "formation_energy_eV_per_atom": -0.267, "structure_is_by_analogy": true}, {"formula": "CuS", "space_group": "R-3m", "share_of_atoms": 0.028, "formation_energy_eV_per_atom": -0.293, "structure_is_from": "our own calculations"}], "energy_above_that_mixture_meV_per_atom": 73}, "structure": {"cell": {"a": 6.07, "b": 3.925, "c": 6.463, "beta": 106.36}, "sites": [["Li", "1a", 0, 0, 0], ["Li", "1e", 0.5, 0.5, 0], ["Cu", "1f", 0, 0.5, 0.5], ["U", "1g", 0.5, 0, 0.5], ["S", "2m", 0.2533, 0, 0.7573], ["S", "2n", 0.2384, 0.5, 0.2679]], "relaxed_in": "r²SCAN", "before_relaxation": {"source": "a calculated one from the Alexandria database", "space_group": "P2/m", "cell": {"a": 6.054, "b": 3.883, "c": 6.497, "beta": 106.27}, "sites": [["Li", "1a", 0, 0, 0], ["Li", "1e", 0.5, 0.5, 0], ["Cu", "1f", 0, 0.5, 0.5], ["U", "1g", 0.5, 0, 0.5], ["S", "2m", 0.258, 0, 0.7588], ["S", "2n", 0.2383, 0.5, 0.2662]]}}, "notes_on_the_results": {"notes": ["Through its 6 S, Li1 shares edges with 6 Li, 4 Cu and 2 U, and corners with 6 U. Through its 6 S, Li2 shares edges with 6 Li, 2 Cu and 4 U, and corners with 6 Cu. Through its 6 S, Cu shares edges with 6 Li, 2 Cu and 4 U, and corners with 6 Li. Through its 6 S, U shares edges with 6 Li, 4 Cu and 2 U, and corners with 6 Li.", "The CuS in the mixture lies 8 meV per atom below a measured form, which is in space group P6_3/mmc (COD 9009723).", "The magnetic order is undecided, since the states that were compared may fill their orbitals differently."]}, "run_times": {"relaxation_and_ground_state": ["The learned potential PET-OMat, first guess at the structure, which DFT may not use (8 atoms): 10 s on 4 vCPUs (AMD EPYC).", "r²SCAN single point, 8 runs (8 atoms): from 11 s (60 k-points, spin-polarised) to 32 s (240 k-points, spin-polarised, light settings) on 4 vCPUs (Intel Xeon), summing to 2.9 min.", "r²SCAN single point, 8 runs (spin-polarised): from 13 s to 25 s (both of those: 16 atoms, 120 k-points, light settings) on 16 vCPUs (Intel Xeon), summing to 2.4 min.", "r²SCAN relaxation, 3 runs (spin-polarised, 8 steps): from 2.8 min (8 atoms, 280 k-points) to 9.6 min (16 atoms, 5×5×5 k-mesh) on 16 vCPUs (Intel Xeon), summing to 15 min.", "r²SCAN single point, 3 runs (16 atoms, 320 k-points, spin-polarised): 57 s to 4.0 min each on 16 vCPUs (Intel Xeon), summing to 8.4 min.", "r²SCAN single point with band energies, 2 runs (8 atoms, 616 k-points, spin-polarised): 21 s (bands at 10 k-points) and 30 s (bands at 420 k-points) on 16 vCPUs (Intel Xeon).", "r²SCAN single point with density of states (8 atoms, 128 k-points, 1,024-point k-mesh for the density of states, spin-polarised): 14 s on 16 vCPUs (Intel Xeon).", "r²SCAN+SOC single point with density of states (8 atoms, 128 k-points, 1,024-point k-mesh for the density of states): 41 s on 16 vCPUs (Intel Xeon).", "Together these used 7.7 vCPU-hours."]}}